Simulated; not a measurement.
{"formula": "AgGa2Al9", "space_group": "P4/mmm", "property": "relaxed structure and formation energy", "method": {"name": "r²SCAN", "program": "dft", "known_error": "On alloys and other crystals with few anions or none in our tests, it missed measured formation enthalpies by 0.05 eV per atom and volumes by 1.5% on average. Its competing phases and elements may have used any of our builds. Put on one zero, their energies agreed within 0.13 meV per atom in nine of ten, but about one magnetic run in fifty ended in another state."}, "notes": ["A learned potential took the relaxation's first steps, and DFT finished it. No distortion of lower symmetry was looked for, except any that an order of spins or orbitals brings, so the crystal may be unstable against one.", "The hull is built from a list of measured and predicted phases of these elements, in the same method. Most of those were relaxed by a learned potential and then loosely by DFT, which in a few left the potential's cell as it was.", "In our tests the cohesive energies of 22 transition metals missed by 0.4 eV per atom on average, and a compound carries its elements' errors in proportion.", "The states at the Fermi level are averaged over about 0.1 eV.", "A label such as Al1 counts that element's sites, in the structure's order.", "The formation energy is relative to fcc Ag, α-Ga and fcc Al.", "Our list of phases has no other structure of this formula, so none was compared."], "caution": "Some of these results are doubtful; see the notes after them.", "values": {"formation_energy_eV_per_atom": 0.127, "energy_above_hull_meV_per_atom": 134, "cohesive_energy_eV_per_atom": 3.28, "band_gap_eV": 0.0, "states_at_fermi_level_per_eV_per_atom": 0.41, "unenhanced_sommerfeld_coefficient_mJ_per_K2_per_mol_of_atoms": 0.95, "density_g_per_cm3": 4.05, "volume_Å3_per_atom": 16.74, "magnetic_order": "none", "dimensions_of_bonding": 3, "is_polar": false, "nearest_neighbours_Å": {"Al–Al": 2.72, "Ga–Ga": 2.72, "Ag–Ga": 2.75}, "neighbours": {"Ag": "2 Ga at 2.75 Å and 8 Al at 2.83 Å", "Ga": "1 Ga at 2.72 Å, 1 Ag at 2.75 Å and 8 Al at 2.82 Å", "Al1": "10 Al (2 at 2.74 and 8 at 2.83 Å)", "Al2": "6 Al (2 at 2.72 and 4 at 2.82 Å) and 4 Ga at 2.82 Å", "Al3": "10 Al (1 at 2.73, 1 at 2.74 and 8 at 2.82 Å)", "Al4": "6 Al at 2.72 to 2.83 Å, 2 Ga at 2.82 Å and 2 Ag at 2.83 Å"}, "lowest_mixture_of_other_formulas": [{"formula": "Al", "share_of_atoms": 0.667}, {"formula": "AgAl", "space_group": "Pmmn", "share_of_atoms": 0.167, "formation_energy_eV_per_atom": -0.043, "structure_is_from": "Alexandria"}, {"formula": "Ga", "share_of_atoms": 0.167}], "energy_above_that_mixture_meV_per_atom": 134}, "structure": {"cell": {"a": 4.943, "c": 8.222}, "sites": [["Ag", "1a", 0, 0, 0], ["Ga", "2g", 0, 0, 0.3344], ["Al", "1c", 0.5, 0.5, 0], ["Al", "2e", 0, 0.5, 0.5], ["Al", "2h", 0.5, 0.5, 0.3338], ["Al", "4i", 0, 0.5, 0.1688]], "relaxed_in": "r²SCAN", "before_relaxation": {"source": "a calculated one from the Alexandria database", "space_group": "P4/mmm", "cell": {"a": 4.994, "c": 8.391}, "sites": [["Ag", "1a", 0, 0, 0], ["Ga", "2g", 0, 0, 0.3342], ["Al", "1c", 0.5, 0.5, 0], ["Al", "2e", 0, 0.5, 0.5], ["Al", "2h", 0.5, 0.5, 0.3307], ["Al", "4i", 0, 0.5, 0.1679]]}}, "notes_on_the_results": {"notes": ["In a separate calculation of its elastic constants at 0 K, a strain lowered the structure's energy, so it came out mechanically unstable. These values are for it undistorted.", "No moments survive from a start with parallel spins."]}, "run_times": {"relaxation_and_ground_state": ["The learned potential PET-MAD, first guess at the structure, which DFT may not use (12 atoms): 14 s on 4 vCPUs (Intel Xeon).", "r²SCAN single point, 4 runs (12 atoms): from 7 s (75 k-points, spin-polarised) to 15 s (150 k-points, spin-polarised, light settings) on 4 vCPUs, summing to 41 s.", "r²SCAN relaxation, 2 runs (12 atoms): 5 s (192 k-points, 6 steps) and 7 s (400 k-points, 4 steps) on 16 vCPUs.", "r²SCAN single point with band energies (12 atoms, 216 k-points, bands at 121 k-points): 7 s on 16 vCPUs (Intel Xeon).", "Together these used 8.7 vCPU-minutes."]}}